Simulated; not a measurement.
{"material": "amorphous SiO₂/largely crystalline HfO₂ with an oxide layer of 75% In and 25% La", "family": "dipole layers between amorphous silica and largely crystalline hafnia", "design": {"dopant": "La", "codopant": "In", "share": 75}, "added_cations_1e14_per_cm2": {"In": 5.44, "La": 1.81}, "method": "Learned potentials made this structure. NEP89 quenched the two films, and PET-MAD relaxed them, and then, with every mass set to 25 u, melted the middle of the stack at 5000 K, held it at 3200 K for 4.5 ps, cooled it to 1400 K in 9 ps and then to 100 K, and relaxed it. r²SCAN at 500 eV (PAW, Γ point, dipole correction) then relaxed it for up to 12 steps, towards 0.12 eV/Å. Atoms tagged 0 stayed where the potentials put them, and those tagged 2 moved as one body. The undoped stacks' and crystalline oxides' values were calculated beforehand in the DFT code, with the same PAW files. A threshold shift is the vacuum step of a blank, which is the same stack with a layer of HfO₂, less this stack's.", "check_against_measurements": "This method missed its check: for six elements, differences between mean shifts were 0.32 V off, where 0.25 was allowed and predicting no change gives 0.44. That supports a large change's direction, and not its size. The other quantities are unchecked. No measured shift was compared for In.", "limits": "There is no silicon channel, gate metal or fixed charge, and the layer was put at the interface by hand. The potentials have no explicit long-range electrostatics. PET-MAD's energies favour large dipoles more than r²SCAN's do, so it probably exaggerates differences between layers. The slab's free faces can set its gap. The melt's height is fixed by an assumed volume for each oxide, which the added thickness mostly repeats.", "note": "This is one small glass. Its step scatters from glass to glass by 0.6 to 1.2 V, depending on the layer, so only the mean of many is a prediction. A state's shares are as the DFT code divides it among the atoms, and another division would give other shares.", "zero_of_the_shifts": "The blank only adds HfO₂ to HfO₂, which should shift nothing, yet its vacuum step lies 0.26 ± 0.05 V from that of the stack with no layer, for an unknown cause. So the zero of these shifts is unsure by about that much, and those from the blank were mostly more negative than the measured ones. This layer's mean shift is negative from the blank and positive from the stack with no layer, so the calculation doesn't show which way it moves a threshold.", "threshold_shift_of_all_cells_V": {"mean": -0.252, "standard_error": 0.069, "cells": 127, "mean_from_the_stack_with_no_layer": 0.016}, "r2SCAN": {"vacuum_step_hafnia_less_silica_eV": -1.499, "slab_gap_eV": 3.025, "highest_filled_state_shares": {"O": 0.95, "Si": 0.01, "Hf": 0.01, "In": 0.02, "La": 0.0}, "lowest_empty_state_shares": {"O": 0.53, "Si": 0.02, "Hf": 0.03, "In": 0.4, "La": 0.02}, "threshold_shift_V": 0.11, "largest_force_left_eV_per_angstrom": 0.119, "dopants": {"In": {"effective_coordination_number": 4.5, "oxygen_bond_angstrom": 2.119, "share_of_its_oxygens_on_Si": 0.38, "share_of_its_oxygens_on_Hf": 0.57}, "La": {"effective_coordination_number": 5.4, "oxygen_bond_angstrom": 2.416, "share_of_its_oxygens_on_Si": 0.36, "share_of_its_oxygens_on_Hf": 0.64}}, "Si_O_Si_bridges": 43, "oxygens_on_one_Si": 10, "O_O_bonds": 0}, "structure_from_the_learned_potentials": {"cell_angstrom": [10.5, 10.5, 29.0], "elements": "O O O Si O O Si Si O O O O O O Si O O Si Si O O O Si O O Si Si Si Si O O O Si Si O O O O O O O O O Si O Si O O O O O O Si Si Si O Si O Si O Si O O Si O Si Si O O O O O O O Hf O O O Hf O O O Hf O O O O Hf Hf Hf O Hf Hf Hf O Hf Hf O Hf O Hf Hf O O O Hf Hf O O O O O Hf O O O Hf O O O Hf Hf O Hf O Hf Hf O O O O O O O O O Hf O O O O O O O In O O O O O O In In In O In O O La O In La O O", "tags": "00101011101100111000011000001111010101111000110011001100011111110000110021212221121112122211212111211121221221111212221222212111111222112222121211111111111111111111", "positions_angstrom": [[1.993, 1.491, 8.801], [4.124, 2.274, 7.404], [0.664, 9.618, 11.833], [9.264, 4.665, 5.88], [8.632, 10.208, 12.488], [5.684, 2.677, 5.373], [4.378, 10.063, 9.444], [4.067, 3.84, 11.166], [5.575, 8.367, 13.13], [8.797, 4.752, 7.434], [7.833, 2.615, 15.1], [0.262, 5.712, 9.46], [2.145, 7.383, 7.864], [10.11, 0.345, 8.556], [6.829, 5.312, 10.654], [10.354, 8.333, 15.576], [3.524, 3.531, 9.662], [0.971, 0.713, 7.794], [4.201, 2.12, 5.798], [4.209, 0.537, 5.436], [8.827, 8.846, 5.889], [4.138, 2.459, 12.038], [8.709, 10.342, 9.2], [0.707, 1.694, 6.511], [6.186, 9.282, 5.869], [2.077, 8.446, 6.631], [9.853, 7.606, 6.199], [4.667, 9.713, 6.257], [5.102, 1.229, 11.65], [3.08, 8.342, 11.998], [8.159, 7.237, 14.931], [6.79, 4.822, 9.087], [0.854, 7.152, 8.829], [9.825, 4.677, 10.332], [7.365, 2.613, 7.503], [5.598, 4.36, 11.214], [4.688, 10.034, 7.845], [2.812, 9.89, 9.947], [9.363, 7.699, 12.61], [1.158, 7.909, 10.175], [4.49, 10.454, 12.447], [10.065, 7.369, 7.826], [2.804, 2.816, 5.225], [7.881, 3.848, 8.421], [4.977, 0.968, 10.042], [8.193, 1.181, 11.896], [1.689, 9.894, 7.236], [1.978, 3.761, 7.502], [0.374, 4.151, 11.438], [6.52, 6.775, 11.177], [3.549, 8.567, 5.956], [7.71, 10.076, 7.893], [1.949, 9.003, 11.023], [1.466, 4.576, 12.561], [2.926, 2.761, 8.371], [8.186, 3.61, 5.206], [1.425, 3.113, 6.117], [5.118, 8.929, 10.378], [7.717, 1.516, 16.34], [9.06, 9.064, 10.186], [4.627, 8.871, 11.943], [8.18, 0.979, 10.247], [8.434, 5.168, 11.128], [9.574, 9.084, 11.768], [9.304, 6.249, 5.463], [7.235, 2.443, 5.881], [7.643, 9.903, 6.282], [7.726, 0.898, 5.59], [9.101, 3.472, 9.471], [2.965, 4.747, 11.932], [0.268, 4.088, 5.546], [0.856, 7.983, 5.648], [8.284, 4.871, 23.741], [6.077, 1.649, 16.575], [1.74, 3.118, 23.365], [1.057, 5.954, 13.29], [8.282, 1.372, 23.737], [0.268, 10.12, 21.98], [9.655, 8.369, 22.266], [1.957, 0.196, 17.686], [1.664, 6.241, 16.483], [0.266, 3.121, 21.978], [8.618, 10.079, 19.61], [9.077, 2.3, 12.592], [9.504, 8.313, 20.233], [2.991, 10.126, 21.782], [4.327, 8.392, 20.161], [1.74, 10.119, 23.367], [1.741, 6.618, 23.361], [6.991, 6.619, 23.369], [6.422, 3.308, 18.991], [0.316, 5.256, 17.386], [4.406, 8.371, 22.263], [2.833, 6.818, 19.697], [3.035, 8.371, 23.733], [2.859, 10.271, 19.522], [8.456, 6.691, 19.578], [1.914, 8.467, 19.108], [6.987, 3.118, 23.366], [4.234, 1.25, 20.167], [5.245, 4.857, 18.522], [10.103, 6.76, 14.417], [0.592, 1.37, 23.793], [4.127, 6.732, 18.118], [3.035, 4.868, 23.731], [9.654, 1.369, 22.266], [0.333, 1.334, 17.878], [5.843, 8.373, 23.794], [5.516, 3.118, 21.975], [7.578, 8.547, 18.653], [9.215, 4.847, 19.961], [9.587, 1.362, 20.025], [2.394, 3.392, 19.571], [2.993, 6.621, 21.777], [7.923, 10.463, 15.878], [5.519, 6.621, 21.979], [4.402, 1.368, 22.266], [0.594, 4.872, 23.791], [9.948, 4.915, 15.453], [8.242, 10.12, 21.782], [6.99, 10.119, 23.365], [9.652, 4.87, 22.266], [8.285, 8.369, 23.739], [5.55, 8.21, 18.409], [0.594, 8.367, 23.792], [8.439, 8.573, 16.581], [5.371, 1.518, 18.553], [1.543, 5.352, 19.241], [0.807, 3.336, 18.082], [9.684, 10.004, 17.881], [5.629, 5.041, 16.622], [8.241, 6.619, 21.783], [0.269, 6.619, 21.972], [5.842, 4.869, 23.79], [6.972, 0.668, 19.291], [8.718, 2.078, 17.506], [4.406, 4.869, 22.261], [5.84, 1.369, 23.792], [2.988, 3.115, 21.778], [3.033, 1.371, 23.741], [3.969, 4.918, 20.16], [8.238, 3.123, 21.781], [4.541, 10.046, 18.125], [5.521, 10.12, 21.973], [4.167, 5.942, 15.286], [1.346, 3.321, 13.624], [0.529, 1.818, 15.832], [3.308, 0.396, 15.217], [6.594, 1.448, 12.231], [5.842, 5.438, 13.96], [3.876, 3.144, 18.252], [2.503, 2.231, 15.044], [8.332, 2.962, 19.577], [9.87, 2.946, 14.406], [3.89, 3.776, 15.04], [7.067, 6.939, 13.155], [9.365, 6.692, 17.746], [3.771, 7.924, 15.353], [5.221, 9.842, 15.072], [6.513, 6.326, 19.198], [6.016, 3.69, 15.065], [1.963, 8.699, 16.515], [1.67, 1.496, 19.696], [6.333, 8.344, 16.547]]}, "structure_after_r2SCAN": {"cell_angstrom": [10.5, 10.5, 29.0], "elements": "O O O Si O O Si Si O O O O O O Si O O Si Si O O O Si O O Si Si Si Si O O O Si Si O O O O O O O O O Si O Si O O O O O O Si Si Si O Si O Si O Si O O Si O Si Si O O O O O O O Hf O O O Hf O O O Hf O O O O Hf Hf Hf O Hf Hf Hf O Hf Hf O Hf O Hf Hf O O O Hf Hf O O O O O Hf O O O Hf O O O Hf Hf O Hf O Hf Hf O O O O O O O O O Hf O O O O O O O In O O O O O O In In In O In O O La O In La O O", "tags": "00101011101100111000011000001111010101111000110011001100011111110000110021212221121112122211212111211121221221111212221222212111111222112222121211111111111111111111", "positions_angstrom": [[1.993, 1.491, 8.801], [4.124, 2.274, 7.404], [0.702, 9.651, 11.809], [9.264, 4.665, 5.88], [8.653, 10.263, 12.428], [5.684, 2.677, 5.373], [4.373, 10.105, 9.42], [4.052, 3.896, 11.133], [5.641, 8.425, 13.042], [8.797, 4.752, 7.434], [7.77, 2.814, 14.773], [0.253, 5.717, 9.434], [2.145, 7.383, 7.864], [10.11, 0.345, 8.556], [6.783, 5.373, 10.571], [10.183, 8.752, 15.245], [3.513, 3.549, 9.645], [0.971, 0.713, 7.794], [4.201, 2.12, 5.798], [4.209, 0.537, 5.436], [8.827, 8.846, 5.889], [4.144, 2.52, 12.021], [8.701, 10.355, 9.172], [0.707, 1.694, 6.511], [6.186, 9.282, 5.869], [2.077, 8.446, 6.631], [9.853, 7.606, 6.199], [4.667, 9.713, 6.257], [5.085, 1.284, 11.591], [3.124, 8.337, 11.95], [8.184, 7.316, 14.787], [6.77, 4.825, 9.031], [0.854, 7.152, 8.829], [9.784, 4.73, 10.319], [7.365, 2.613, 7.503], [5.578, 4.413, 11.154], [4.688, 10.034, 7.845], [2.816, 9.896, 9.922], [9.37, 7.74, 12.498], [1.17, 7.9, 10.178], [4.469, 10.488, 12.356], [10.065, 7.369, 7.826], [2.804, 2.816, 5.225], [7.881, 3.848, 8.421], [4.94, 1.032, 9.992], [8.181, 1.215, 11.814], [1.689, 9.894, 7.236], [1.978, 3.761, 7.502], [0.328, 4.259, 11.442], [6.483, 6.868, 10.978], [3.549, 8.567, 5.956], [7.71, 10.076, 7.893], [1.972, 9.007, 11.0], [1.465, 4.737, 12.491], [2.926, 2.761, 8.371], [8.186, 3.61, 5.206], [1.425, 3.113, 6.117], [5.156, 8.991, 10.322], [7.604, 1.757, 16.024], [9.08, 9.094, 10.152], [4.661, 8.894, 11.87], [8.123, 0.992, 10.18], [8.384, 5.243, 11.087], [9.608, 9.142, 11.717], [9.304, 6.249, 5.463], [7.235, 2.443, 5.881], [7.643, 9.903, 6.282], [7.726, 0.898, 5.59], [9.08, 3.494, 9.49], [2.957, 4.852, 11.841], [0.268, 4.088, 5.546], [0.856, 7.983, 5.648], [8.125, 5.172, 23.378], [5.957, 1.957, 16.225], [1.58, 3.419, 23.002], [1.07, 6.127, 13.191], [8.122, 1.672, 23.374], [0.109, 10.42, 21.617], [9.495, 8.669, 21.903], [1.89, 0.516, 17.4], [1.061, 6.692, 16.115], [0.107, 3.421, 21.615], [8.454, 10.368, 19.267], [9.093, 2.357, 12.414], [9.34, 8.601, 19.882], [2.832, 10.427, 21.419], [4.167, 8.681, 19.794], [1.581, 10.42, 23.004], [1.581, 6.918, 22.998], [6.832, 6.919, 23.006], [6.248, 3.61, 18.658], [0.028, 5.506, 17.252], [4.247, 8.672, 21.9], [2.687, 7.112, 19.329], [2.875, 8.672, 23.37], [2.75, 10.525, 19.178], [8.217, 7.016, 19.255], [1.781, 8.754, 18.736], [6.828, 3.419, 23.003], [4.091, 1.564, 19.805], [5.066, 5.126, 18.135], [10.184, 6.854, 14.454], [0.432, 1.67, 23.43], [3.945, 6.959, 17.742], [2.875, 5.169, 23.368], [9.495, 1.67, 21.903], [0.206, 1.585, 17.643], [5.684, 8.673, 23.431], [5.357, 3.418, 21.612], [7.348, 8.864, 18.4], [9.072, 5.156, 19.469], [9.442, 1.657, 19.692], [2.263, 3.64, 19.234], [2.834, 6.921, 21.414], [7.744, 10.693, 15.615], [5.36, 6.921, 21.616], [4.242, 1.669, 21.903], [0.434, 5.172, 23.428], [9.801, 4.979, 15.34], [8.083, 10.42, 21.419], [6.83, 10.42, 23.002], [9.493, 5.17, 21.903], [8.125, 8.67, 23.376], [5.383, 8.442, 18.018], [0.434, 8.667, 23.429], [8.364, 8.782, 16.261], [5.231, 1.802, 18.201], [1.404, 5.648, 18.872], [0.653, 3.588, 17.829], [9.576, 10.271, 17.603], [5.653, 5.319, 16.291], [8.082, 6.92, 21.42], [0.11, 6.919, 21.609], [5.683, 5.17, 23.427], [6.852, 1.043, 18.96], [8.594, 2.329, 17.189], [4.246, 5.17, 21.898], [5.681, 1.669, 23.429], [2.828, 3.415, 21.415], [2.874, 1.671, 23.378], [3.804, 5.19, 19.804], [8.079, 3.423, 21.418], [4.469, 10.323, 17.757], [5.361, 10.421, 21.61], [4.392, 6.316, 14.856], [1.336, 3.503, 13.555], [0.483, 1.963, 15.621], [3.193, 0.607, 14.962], [6.58, 1.462, 12.187], [5.959, 5.623, 13.636], [3.707, 3.417, 17.854], [2.511, 2.504, 14.965], [8.161, 3.234, 19.208], [9.843, 3.076, 14.21], [3.87, 4.078, 14.751], [7.269, 7.106, 12.892], [9.112, 7.024, 17.433], [3.671, 8.171, 15.111], [5.174, 10.104, 14.842], [6.298, 6.605, 18.869], [5.964, 3.886, 14.764], [1.808, 9.161, 16.049], [1.54, 1.757, 19.417], [6.231, 8.496, 16.208]]}, "run_times": ["melt and quench of 2 cells with the learned potential PET-MAD, 64 runs (164 atoms): 2,007 to 5,425 s each on 4 vCPUs (AMD EPYC, Intel Xeon).", "r²SCAN relaxation, 127 runs (164 atoms): 134 to 1,088 s each on 16 vCPUs (AMD EPYC, Intel Xeon).", "HSE06 single point, 4 runs (164 atoms): 428 to 749 s each on 16 vCPUs (AMD EPYC)."]}